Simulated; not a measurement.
{"molecule": "SiH2Me", "what": "The cross section and rate for the ionisation of dihydrido(methyl)silicon by electrons, with its polarisability, in the gas", "formula": "CH5Si", "ligands": {"Me": "methyl"}, "about": "Each species is calculated as one molecule in vacuum, in its lowest form found. Molecules are chosen to fill series, and some have never been made.", "series": ["The ions of MH2Me, in the gas", "The ions of SiMeX2, in the gas", "The ions of SiH2X, in the gas", "The ions of SiHₙMe, in the gas", "The ions of SiH₃₋ₙMeₙ, in the gas", "The ions of SiH2Meₙ, in the gas"], "method": {"structure": "The lowest form found of the neutral, a doublet, from starts that the learned potential OrbMol-v2 proposed. It was relaxed in ωB97X-D3(BJ), in PySCF.", "cross_section": "The binary-encounter-Bethe (BEB) model of Kim and Rudd (Phys. Rev. A 50, 3954), a formula with no fitted constant, on the binding and kinetic energies of Hartree–Fock orbitals from PySCF 2.15.1. Those are in def2-TZVP. The level with the largest share (96%) of the orbital that ωB97X-D3(BJ)'s ion lacks is moved to ωB97M-V's vertical ionisation energy, as is any that lies above that, and the others keep Hartree–Fock's energies, which are often too deep. The rates depend strongly on those levels, so they're rougher than the peak. It's the total over all the ions that a collision gives, but leaves out excitation followed by autoionisation. Orbitals of like energies are listed together. Atoms beyond Ne have that basis uncontracted, and SBKJC core potentials, after Huo and Kim (Chem. Phys. Lett. 319, 576). Ionisation from those cores is left out.", "on_G₀W₀'s_levels": "The same sum, on ωB97X-D3(BJ)'s orbitals in that basis, with their binding energies from PySCF's G₀W₀ (density-fitted, by analytic continuation), and with no level moved. Each estimates a band of the photoelectron spectrum, without spin–orbit coupling, though beyond about 20 eV a real band often breaks up into satellites. Levels that DFT puts deeper than 40 eV only keep DFT's energies, and are marked so. A level's make-up is Löwdin's, in the free atoms' orbitals. Each spin has levels of its own, which only roughly stand for the ion's multiplets.", "dipole_and_polarisability": "ωB97M-V without its VV10 term, in PySCF, with all electrons in x2c-TZVPPall and diffuse functions. The polarisability is the electronic part alone, from the dipole in small static fields."}, "checks_against_measurements": ["On 13 measured peak cross sections of main-group molecules (etchants, CO2 and halides of Si, Ga, Ge and Sn), BEB on Hartree–Fock's levels is off by a mean of 1.54 Å² (20.6%), and it misses the limits that were set beforehand (20% in values, 50% in their differences, and 85% of those with the right sign). Its mean signed error is -9.8%, and its largest is 3.71 Å². Its differences between related molecules are 38% off, and 10 of the 11 that are clearly not zero have the right sign. On those 13, BEB on G₀W₀'s levels is off by 22.7%, and misses the limits too. On 7 more (alcohols, oxides of nitrogen and C2H2), which are too few to judge, the two are off by 12.5% and 20.6%, or 16.1% and 19.5% with a rough value for SiMe4.", "The rates, and the cross sections away from the peak, aren't checked.", "On 240 measured photoelectron bands up to 20 eV, of 50 small closed-shell molecules with no metal (matched in order), G₀W₀ is off by a mean of 0.24 eV (1.6%) and at most 1.0 eV, which passes the limit of 3% that was set beforehand. On 58 measured first bands of closed shells, many with heavy atoms, G₀W₀ is off by a mean of 0.15 eV (1.3%) and at most 0.5 eV, which passes the limit of 3% that was set beforehand. Radicals' aren't checked.", "On 16 measured polarisabilities (of hydrides, halides, three metallocenes and OsO4), ωB97M-V is off by a mean of 0.31 Å³ (3.6%), which passes the limit of 6% that was set beforehand, as do its trends. It had no case like this one, so this counts as unchecked."], "vertical_ionisation_energy_eV": {"ωB97M-V": 8.05, "PBE0-D3(BJ)": 8.27, "r²SCAN-D4": 8.36, "B2GP-PLYP-D3(BJ)": 8.15, "CCSD(T)": 8.2}, "Hartree–Fock_orbitals_[binding_eV,kinetic_eV,electrons]": [[8.8, 14.0, 1, "moved to the ionisation energy"], [12.5, 23.6, 2], [12.8, 16.2, 2], [15.3, 24.6, 3], [15.4, 23.8, 1], [17.7, 12.5, 1], [18.9, 12.0, 1], [25.8, 31.2, 2], [305.1, 435.9, 2]], "BEB_cross_section_Å²": {"10 eV": 0.343, "12 eV": 0.661, "15 eV": 1.47, "20 eV": 3.24, "30 eV": 5.61, "50 eV": 7.19, "70 eV": 7.3, "100 eV": 6.84, "200 eV": 5.13, "500 eV": 2.88, "1000 eV": 1.71}, "its_peak": {"eV": 62, "Å²": 7.33}, "BEB_rate_coefficient_for_Maxwellian_electrons_m³_per_s": {"kT = 2 eV": {"value": 3.9e-16, "with_the_methods'_highest_and_lowest_ionisation_energies": [3.3e-16, 3.9e-16]}, "kT = 3 eV": {"value": 2.4e-15, "with_the_methods'_highest_and_lowest_ionisation_energies": [2.1e-15, 2.4e-15]}, "kT = 5 eV": {"value": 1.3e-14, "with_the_methods'_highest_and_lowest_ionisation_energies": [1.2e-14, 1.3e-14]}, "kT = 10 eV": {"value": 5.8e-14, "with_the_methods'_highest_and_lowest_ionisation_energies": [5.6e-14, 5.8e-14]}}, "on_G₀W₀'s_levels": {"G₀W₀_levels_[binding_eV,kinetic_eV,electrons,make-up]": [[8.4, 14.0, 1, "76% Si 3p"], [12.0, 24.0, 2, "49% C 2p, 24% Si 3p"], [12.4, 16.6, 2, "62% H 1s, 31% Si 3p"], [14.7, 24.7, 4, "56% C 2p, 36% H 1s"], [16.7, 12.6, 1, "40% Si 3s, 38% H 1s"], [17.4, 12.5, 1, "44% Si 3s, 35% H 1s"], [22.9, 31.7, 2, "50% C 2s, 36% H 1s"], [279.3, 435.5, 2, "99% C 1s", "DFT's"]], "BEB_cross_section_Å²": {"10 eV": 0.254, "12 eV": 0.557, "15 eV": 1.52, "20 eV": 3.48, "30 eV": 6.02, "50 eV": 7.64, "70 eV": 7.73, "100 eV": 7.22, "200 eV": 5.4, "500 eV": 3.02, "1000 eV": 1.8}, "its_peak": {"eV": 62, "Å²": 7.77}, "BEB_rate_coefficient_for_Maxwellian_electrons_m³_per_s": {"kT = 2 eV": 3.4e-16, "kT = 3 eV": 2.3e-15, "kT = 5 eV": 1.3e-14, "kT = 10 eV": 6.2e-14}, "agreement": "Its first level, at 8.40 eV, is 4% above ωB97M-V's vertical ionisation energy. Its peak is 6% above that on Hartree–Fock's levels, and its rate at kT = 3 eV is 3% below theirs."}, "in_ωB97M-V": {"dipole_moment_D": 0.87, "mean_polarisability_Å³": 7.0}, "atoms_in_ωB97X-D3(BJ)_Å": "Si 0.000 0.000 0.000; H -0.584 -1.365 -0.115; H -0.567 0.869 -1.068; C -0.293 0.730 1.705; H 0.140 0.095 2.481; H -1.367 0.821 1.898; H 0.153 1.723 1.786", "run_times": ["ωB97X-D3(BJ) relaxations of a neutral species, with its vibrations, and its single points in four functionals and with spin–orbit coupling, and its ions at that structure, its Hartree–Fock orbitals and its dipole in small fields, in PySCF (7 atoms): 133 s on 4 vCPUs (AMD EPYC).", "ωB97X-D3(BJ) single points of a neutral and its cation, with the neutral's Hartree–Fock orbitals and G0W0 levels, in PySCF (7 atoms): 13 s on 4 vCPUs (AMD EPYC)."]}